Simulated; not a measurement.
{"formula": "K2Te", "space_group": "Fm-3m", "property": "point defect", "of": {"defect": "interstitial H"}, "method": {"name": "r²SCAN+rVV10 supercell at one k-point, searched from several starting structures in PBEsol, corrected for its size, and set against HSE06's band edges", "program": "VASP 6.6.1, with our DFT code for the band edges and the permittivity, and pydefect 0.10.1 for the correction", "known_error": "Hydrogen's levels were 0.07 eV from measured ones on average in eight semiconductors; formation energies were 0.5 eV off for Schottky and Frenkel pairs, nearly all in halides, and a like calculation of neutral oxygen vacancies was 0.8 eV off."}, "notes": ["Charges from +1 to −1 were calculated, in a supercell of 48 atoms whose images lie 14.1 Å apart. There, at one mean-value k-point, away from Γ, VASP relaxed ten defect structures with PBEsol, and then, with r²SCAN+rVV10, the best at each charge that the defect held. A relaxation stops, often at its first step in the second functional, once it is predicted to gain under 4 meV more in the first or 8 meV in the second, and that gain is counted. One that runs out of steps may have up to 50 meV left. The size correction (after Kumagai and Oba) uses a static permittivity of 5.4.", "H₂ is taken as no richer than at 1000 K and 1 bar, and all else is at 0 K.", "The remaining notes are on the crystal's structure and ground state.", "The gap in r²SCAN+rVV10 is typically 20 to 30% too narrow, by our tests.", "With spin–orbit coupling a gap in r²SCAN+rVV10 is usually too narrow, so it needn't be nearer the real one than the gap without."], "caution": "Some of these results are doubtful; see the notes after them.", "structure": {"cell": {"a": 8.12}, "sites": [["K", "8c", 0.25, 0.25, 0.25], ["Te", "4a", 0, 0, 0]], "relaxed_in": "r²SCAN+rVV10", "starting_structure": "a measured one from the Crystallography Open Database"}, "values": {"host_band_gap_eV": 2.99, "stable_charges": [1, -1], "transition_levels": [{"charges": "+1/-1", "above_valence_band_eV": 1.65, "below_conduction_band_eV": 1.34}], "formation_energy_with_fermi_level_at_valence_band_top_eV": {"+1": 0.42, "0": 2.19, "-1": 3.73}, "formation_energy_with_fermi_level_in_mid_gap_eV": 1.92, "growth_for_these_energies": {"favours_the_defect": "most", "chemical_potentials_from_elements_at_0_K_eV": {"H": -0.71}, "in_equilibrium_with": ["H₂ gas at 1000 K and 1 bar"]}, "capture_of_a_carrier": {"charge_before": -1, "captures": "hole", "zero_phonon_line_eV": 1.54, "relaxation_energy_eV": 0.87, "mean_phonon_energy_meV": null, "huang_rhys_factor": null, "classical_barrier_to_nonradiative_capture_eV": null, "emission_peak_if_radiative_eV": 0.67, "emission_width_at_300_K_eV": 0.5}}, "ground_state": {"method": "r²SCAN+rVV10", "program": "our DFT code", "energy_above_hull_meV_per_atom": 0, "magnetic_order": "none"}, "notes_on_the_results": {"notes": ["Aligned by the mean electrostatic potential, HSE06's valence-band top lies 0.28 eV below r²SCAN+rVV10's, and its conduction-band bottom 0.20 eV above r²SCAN+rVV10's, whose gap is 2.52 eV with the supercell's settings. These values leave out spin–orbit coupling, which narrows the ground state's gap by 0.21 eV. Unless it is said below, a deep level stays put while those edges move, so its depth changes by that edge's shift.", "The level (+1/−1) takes more than one electron at once (negative U), and there the charge 0 lies 0.12 eV higher.", "At a charge of +1, it has 1 Te at 1.68 Å. At a charge of −1, it has 8 K at 3.05 to 3.56 Å.", "At a charge of −1 the defect can capture a hole from the valence-band top, which frees 1.54 eV. The atoms then rearrange, by 8.8 amu^½ Å in mass-weighted distance, and give 0.87 eV to phonons, so the emission peaks at 0.67 eV. Of that relaxation, 0.15 eV is the correction for the cell's size, mostly for the ions' polarisation beyond it. The motion and its forces are only those within the cell. An atom moves by 1.5 Å or more, so that distance is too long if a like site lies nearer. By the forces that set off that motion, the phonons' mean energy is 7 meV, and so the Huang–Rhys factor is 116. That makes the band 0.19 eV wide at half its height in the cold, and 0.50 eV at 300 K. The two states' parabolas cross 0.13 eV up, which is the classical barrier to capture without light. Any error in HSE06's gap passes into these energies. This capture is at the level (0/−1), 1.54 eV above the valence-band top and 1.46 eV below the conduction-band bottom. That isn't among the levels above, since the state at a charge of 0 misses being stable by 0.12 eV where it comes nearest. In that state, with one unpaired electron and 84% of the atoms' spin on one Te and one H, it has 1 Te at 2.30 Å and 4 K at 2.81 Å. One pair of parabolas doesn't describe so long a move, so the phonons' energy, the Huang–Rhys factor and the barrier can't be trusted. The hole is taken from its band's edge, though by this method it first traps itself in this crystal, by 0.30 eV, which would lower the zero-phonon line by as much. In our tests in GaN, this method's emission peaks were 0.15 to 0.9 eV too low.", "Only the nearest neighbours are listed, so longer bonds may be left out. HSE06 often makes so wide a gap too narrow, by a few tenths of an eV or, in the widest, by over 2 eV, so levels may lie further from one edge or both than is given, and one just inside the true gap may be missed. The edges' error also passes into the formation energies of charged states, and of those with a shallow or localised carrier.", "Another form of this crystal is 1 meV per atom lower, so this one may be unstable to a distortion that this supercell can't hold."]}, "run_times": {"this_property": ["Our DFT code, r²SCAN single point, 2 runs (3 atoms): 4 s (4×4×4 k-mesh) and 4 s (7×7×7 k-mesh) on 4 vCPUs (AMD EPYC).", "Our DFT code, r²SCAN single point with band energies, 2 runs (3 atoms, 4×4×4 k-mesh): 3 s (bands at 12 k-points) and 4 s (bands at 33 k-points) on 4 vCPUs (AMD EPYC).", "Our DFT code, HSE06 single point with band energies (3 atoms, 4×4×4 k-mesh, bands at 1 k-point): 10 s on 16 vCPUs (AMD EPYC).", "Our DFT code, r²SCAN single point with band energies (3 atoms, 5×5×5 k-mesh, bands at 4 k-points): 5 s on 4 vCPUs (AMD EPYC).", "Our DFT code, r²SCAN DFPT Γ-point phonons, permittivity and Born charges with their ground state (3 atoms, 5×5×5 k-mesh, further k-points of its own for the field's response): 17 s on 4 vCPUs (AMD EPYC).", "pydefect, finite-size charge corrections, 11 runs: 2 to 5 s each on 4 vCPUs, summing to 27 s.", "Its runs, timed or not, include those on the perfect crystal, and any on an element, but not those behind its hull of competing phases."]}}